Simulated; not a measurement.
{"formula": "Sn2SiS4", "space_group": "P2_1/c", "property": "Mössbauer parameters", "of": {"nucleus": "119Sn"}, "method": {"name": "r²SCAN+rVV10", "program": "dft", "known_error": "In our tests its isomer shifts missed 27 measured ones by 0.12 mm/s on average, and its splittings were typically a quarter off, and too large for tin(II)."}, "notes": ["The parameters are for atoms at rest. Velocities are for the γ ray of 23.87 keV. The splitting has the sign of eQVzz, for the excited level's tabulated quadrupole moment Q of −132 mb (Stone, IAEA, INDC(NDS)-0833, 2021). A site's number counts its element's sites in the structure's order.", "The isomer shift is against CaSnO₃ or SnO₂, from the density at the nucleus by a straight line that is fitted to the measured shifts of 27 sites. How well it ranks similar crystals hasn't been tested.", "Spin–orbit coupling is left out, which can move the gradients at and beside Sn. In our tests it moved some heavy elements' by next to nothing, and Bi's in Bi₂Se₃ by over half.", "The remaining notes are on the crystal's structure and ground state.", "A crystal with this formula and space group has been made, but this one began from another, predicted structure, and needn't have the same arrangement of atoms.", "The gap in r²SCAN+rVV10 is typically 20 to 30% too narrow, by our tests."], "values": {"sites": {"Sn1": {"isomer_shift_mm_per_s": 3.68, "quadrupole_splitting_mm_per_s": 0.87, "Vzz_1e21_V_per_m2": -9.77, "asymmetry": 0.7, "Vzz_axis": "at 30° to its shortest bond (to S)"}, "Sn2": {"isomer_shift_mm_per_s": 3.59, "quadrupole_splitting_mm_per_s": 1.11, "Vzz_1e21_V_per_m2": -12.9, "asymmetry": 0.45, "Vzz_axis": "at 40° to its shortest bond (to S)"}}, "mean_isomer_shift_mm_per_s": 3.63}, "structure": {"cell": {"a": 8.564, "b": 6.791, "c": 12.802, "beta": 108.9}, "sites": [["Sn", "4e", 0.0582, 0.1588, 0.3745], ["Sn", "4e", 0.4268, 0.6741, 0.1251], ["Si", "4e", 0.2177, 0.2237, 0.6576], ["S", "4e", 0.0416, 0.7198, 0.9281], ["S", "4e", 0.2812, 0.0185, 0.2552], ["S", "4e", 0.2857, 0.5235, 0.2627], ["S", "4e", 0.3498, 0.1984, 0.5421]], "relaxed_in": "r²SCAN+rVV10", "starting_structure": "a guess, made by putting other elements into another crystal's structure, and relaxing or resizing it with learned potentials"}, "ground_state": {"method": "r²SCAN+rVV10", "program": "dft", "energy_above_hull_meV_per_atom": 4, "magnetic_order": "none"}, "notes_on_the_results": {"notes": ["By Löwdin's projections, Sn1's valence shell holds 1.89 s and 1.60 p electrons, of which the p orbital along the axis of Vzz holds 0.61 electrons, and the two across it 0.50 each on average; Sn2's valence shell holds 1.87 s and 1.61 p electrons, of which the p orbital along the axis of Vzz holds 0.64 electrons, and the two across it 0.49 each on average. These counts move charge from anions to cations, so they compare only between sites with like neighbours, and to about 0.03 electron. In our tests an imbalance of under 0.2 electron followed the gradient poorly. In a few test crystals an s electron was worth about +3.6 mm/s of shift, and a p electron −0.4."]}, "run_times": {"this_property": ["r²SCAN+rVV10 single point with electric field gradients (28 atoms, 60 k-points): 19 s on 16 vCPUs (AMD EPYC).", "r²SCAN+rVV10 single point (28 atoms, 60 k-points): 24 s on 16 vCPUs (AMD EPYC).", "Together these used 11 vCPU-minutes."]}}